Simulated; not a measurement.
{"material": "amorphous Al₇₃Si₂₇ oxynitride with 47% N", "family": "silicate glasses and oxynitrides", "design": {"base": "Al", "second": "Si", "second_percent": 27, "third": null, "third_percent": 0, "fourth": null, "fourth_percent": 0, "nitrogen": 47}, "nominal_atomic_percent": {"Al": 31.41, "N": 26.78, "O": 30.19, "Si": 11.62}, "method": "One cell of this glass, which learned potentials quenched from the melt and DFT then relaxed. One cell's values scatter about the glass's. Springs kept the hot anions from pairing. So fast a quench leaves more disorder than a real glass has, and the composition may really crystallise or unmix. VASP then calculated the cells in r²SCAN+rVV10 at one k-point, without spin. A cell counts as relaxed if no force is over 0.15 eV/Å. A learned potential proposes how the ions follow a strain or a field, and directions in which it slides are pinned. That can leave one cell's modulus a fifth too high. The moduli are Voigt's averages, an upper bound. Neighbours are counted within 1.32 times the cation's usual distance to its three nearest anions, and their means are over the cations. The mean bond length averages each kind of bond's median. The formation energy is from the elements' crystals and molecules, whose runs had their own cutoff and k-meshes, with no correction. The electrons' responses are plain r²SCAN's. The spectrum is of independent electrons on a finer mesh, with the empty bands raised by HSE06's shift. Tauc's line is fitted where α is 30,000 to 200,000 per cm, and no gap is given where it ends well below the cells' lowest transitions. The index is at 633 nm, from ε∞ in a finite field, with that spectrum's dispersion.", "check_against_measurements": {"summary": "Against measurements on dense films and bulk glasses of oxides and oxynitrides, this method's mean error, and its root-mean-square error in a change, were: density 1% low and 5% (45 cases); Young's modulus 18% low and 21% (29 cases); index 1% high and 3% (34 cases); dielectric constant κ 3% low and 37% (76 cases); Tauc gap 13% low and 23% (31 cases, and 1 with no value). Over amorphous materials of all sorts, they were 1% high and 2% for 50 bond lengths, and 1% high and 13% for 53 coordination numbers. No formation energy or thermal conductivity was compared.", "properties": {"density": {"bar": "met", "least_change_taken_as_resolved": "12%"}, "Young's modulus": {"bar": "missed, with an error in a change of 21% (23% among films), against a bar of 11% and 64% for predicting no change", "least_change_taken_as_resolved": "26%"}, "refractive index": {"bar": "missed, with an error in a change of 4.1% among films, against a bar of 3.5% and 19% for predicting no change", "least_change_taken_as_resolved": "7%"}, "dielectric constant κ": {"bar": "missed, with an error in a change of 37% (45% among films), against a bar of 15% and 90% for predicting no change", "least_change_taken_as_resolved": "57%"}, "Tauc gap": {"bar": "missed, with an error in a change of 23%, against a bar of 9% and 39% for predicting no change", "least_change_taken_as_resolved": "26%"}, "mean bond length": {"bar": "missed, with an error in a change of 2.7% among films, against a bar of 2% and 22% for predicting no change", "least_change_taken_as_resolved": "4%"}, "mean coordination number": {"bar": "missed, with an error in a change of 13% (15% among films), against a bar of 10% and 69% for predicting no change", "least_change_taken_as_resolved": "17%"}}}, "atoms_in_the_cell": {"Al": 31, "N": 27, "O": 30, "Si": 12}, "density_g_per_cm3": 3.112, "youngs_modulus_gpa": 203.289, "mean_coordination": 4.256, "mean_bond_length_angstrom": 1.813, "formation_energy_ev_per_atom": -2.214, "bulk_modulus_gpa": 148.04, "shear_modulus_gpa": 79.964, "failures": [], "structure_from_the_learned_potential": {"cubic_cell_side_angstrom": 10.268, "positions_angstrom": {"Al": [[2.781, 6.415, 8.16], [7.59, 0.04, 2.03], [9.642, 7.697, 0.552], [4.951, 3.629, 8.291], [2.201, 3.678, 9.28], [9.083, 5.858, 5.434], [3.232, 1.222, 9.906], [6.015, 6.638, 8.296], [3.141, 0.252, 2.469], [5.443, 9.405, 8.773], [5.614, 2.303, 3.119], [8.189, 2.967, 3.391], [3.63, 4.718, 4.055], [6.513, 3.993, 0.767], [6.605, 7.318, 0.946], [10.148, 7.789, 8.34], [1.768, 6.724, 4.992], [8.127, 8.03, 3.039], [4.152, 5.729, 0.065], [9.485, 8.525, 5.498], [3.033, 3.345, 1.957], [1.407, 5.863, 0.666], [8.172, 10.116, 9.2], [7.822, 2.856, 8.177], [4.137, 7.828, 3.452], [10.008, 1.294, 6.928], [0.762, 3.403, 4.483], [2.444, 1.819, 7.031], [7.458, 0.555, 6.365], [9.838, 3.175, 0.617], [0.413, 0.641, 9.67]], "N": [[3.991, 8.987, 4.901], [2.823, 7.0, 10.102], [9.611, 9.091, 9.565], [8.391, 6.792, 1.682], [3.897, 9.152, 7.757], [3.62, 8.8, 1.971], [2.841, 4.49, 0.571], [6.389, 2.975, 9.403], [0.734, 5.215, 5.311], [7.362, 0.53, 0.353], [9.24, 9.586, 2.761], [6.109, 7.943, 9.602], [1.324, 0.443, 7.661], [1.406, 0.097, 2.954], [0.914, 2.758, 6.347], [3.423, 2.515, 8.521], [1.682, 4.942, 8.086], [8.07, 3.794, 1.666], [0.635, 8.032, 4.437], [4.547, 5.458, 8.54], [0.986, 7.845, 1.522], [8.086, 7.55, 4.757], [5.742, 7.505, 6.618], [9.845, 2.245, 3.691], [0.218, 4.725, 1.489], [10.006, 6.384, 9.53], [2.203, 9.881, 9.961]], "O": [[7.101, 5.451, 5.67], [6.901, 10.172, 7.938], [3.03, 6.929, 6.356], [5.61, 2.446, 1.33], [4.897, 0.566, 9.803], [9.112, 10.127, 6.096], [8.306, 2.111, 6.62], [9.507, 7.327, 6.797], [9.014, 3.75, 9.308], [9.352, 4.792, 7.137], [9.949, 1.371, 1.134], [6.216, 3.396, 7.026], [6.076, 0.44, 5.4], [3.03, 6.368, 3.742], [1.572, 7.98, 8.003], [8.84, 4.908, 3.814], [4.549, 4.532, 5.498], [1.033, 2.456, 9.813], [2.251, 3.613, 3.573], [6.618, 3.283, 4.339], [7.221, 1.407, 3.044], [9.205, 1.253, 8.654], [4.453, 0.97, 3.485], [5.613, 6.902, 3.879], [5.746, 5.637, 0.94], [3.603, 1.344, 5.86], [7.457, 5.677, 8.603], [4.532, 3.791, 2.873], [3.08, 1.677, 1.357], [6.728, 8.719, 2.184]], "Si": [[8.996, 5.177, 2.155], [6.531, 6.994, 5.216], [0.748, 4.414, 6.831], [4.517, 0.329, 5.044], [9.0, 5.298, 8.739], [6.128, 1.552, 0.053], [2.503, 8.414, 0.746], [0.651, 8.824, 2.957], [4.179, 8.167, 6.377], [6.093, 4.142, 5.61], [2.276, 9.439, 8.245], [10.209, 0.919, 2.722]]}}, "structure_relaxed_by_dft": {"cubic_cell_side_angstrom": 10.272, "positions_angstrom": {"Al": [[2.784, 6.417, 8.16], [7.579, 0.034, 2.032], [9.64, 7.705, 0.551], [4.957, 3.63, 8.292], [2.205, 3.676, 9.287], [9.084, 5.846, 5.448], [3.232, 1.222, 9.916], [6.021, 6.633, 8.302], [3.138, 0.259, 2.474], [5.451, 9.409, 8.78], [5.613, 2.31, 3.111], [8.188, 2.962, 3.393], [3.628, 4.724, 4.05], [6.515, 3.989, 0.769], [6.601, 7.315, 0.947], [10.147, 7.794, 8.343], [1.773, 6.732, 4.995], [8.123, 8.031, 3.038], [4.145, 5.729, 0.065], [9.492, 8.523, 5.504], [3.028, 3.345, 1.959], [1.397, 5.866, 0.64], [8.182, 10.123, 9.202], [7.848, 2.842, 8.187], [4.146, 7.836, 3.453], [10.011, 1.293, 6.919], [0.757, 3.407, 4.481], [2.445, 1.821, 7.04], [7.465, 0.561, 6.365], [9.85, 3.174, 0.622], [0.42, 0.653, 9.658]], "N": [[4.002, 8.995, 4.908], [2.813, 7.002, 10.106], [9.624, 9.102, 9.566], [8.391, 6.791, 1.683], [3.9, 9.14, 7.772], [3.614, 8.811, 1.978], [2.84, 4.491, 0.571], [6.401, 2.97, 9.401], [0.739, 5.22, 5.315], [7.367, 0.531, 0.351], [9.237, 9.591, 2.764], [6.122, 7.946, 9.603], [1.319, 0.448, 7.676], [1.4, 0.098, 2.954], [0.915, 2.758, 6.351], [3.43, 2.513, 8.526], [1.684, 4.942, 8.095], [8.074, 3.795, 1.67], [0.644, 8.047, 4.449], [4.547, 5.461, 8.541], [0.977, 7.856, 1.523], [8.093, 7.553, 4.759], [5.751, 7.499, 6.623], [9.843, 2.241, 3.705], [0.225, 4.73, 1.492], [10.014, 6.389, 9.537], [2.201, 9.881, 9.968]], "O": [[7.111, 5.448, 5.672], [6.905, 10.184, 7.942], [3.031, 6.936, 6.359], [5.607, 2.444, 1.322], [4.895, 0.564, 9.799], [9.113, 10.124, 6.106], [8.315, 2.121, 6.611], [9.506, 7.322, 6.801], [9.02, 3.755, 9.321], [9.359, 4.792, 7.142], [9.958, 1.376, 1.138], [6.217, 3.392, 7.025], [6.082, 0.447, 5.402], [3.033, 6.379, 3.744], [1.57, 7.981, 8.011], [8.853, 4.909, 3.82], [4.551, 4.546, 5.492], [1.032, 2.46, 9.811], [2.252, 3.612, 3.577], [6.619, 3.28, 4.34], [7.216, 1.408, 3.035], [9.202, 1.264, 8.65], [4.446, 0.981, 3.493], [5.621, 6.904, 3.88], [5.743, 5.637, 0.935], [3.607, 1.347, 5.872], [7.46, 5.67, 8.601], [4.534, 3.795, 2.872], [3.074, 1.679, 1.36], [6.728, 8.719, 2.178]], "Si": [[9.004, 5.177, 2.155], [6.542, 6.995, 5.219], [0.753, 4.417, 6.836], [4.521, 0.334, 5.046], [9.007, 5.303, 8.745], [6.128, 1.547, 0.046], [2.499, 8.415, 0.752], [0.646, 8.828, 2.962], [4.191, 8.168, 6.383], [6.096, 4.143, 5.61], [2.276, 9.439, 8.252], [10.208, 0.919, 2.728]]}}, "run_times": ["melt and quench on the learned potential PET-MAD-S 1.6 (with VASP's single points, to correct its pressure), 6 runs (100 to 102 atoms): 4,621 to 5,449 s each on 4 vCPUs (AMD EPYC).", "r²SCAN+rVV10 relaxation in VASP, 6 runs (100 to 102 atoms): 217 to 422 s each on 16 vCPUs (AMD EPYC).", "r²SCAN response to a field in VASP, 4 runs (100 to 102 atoms): 542 to 831 s each on 16 vCPUs (AMD EPYC).", "r²SCAN+rVV10 force constants in VASP, 4 runs (100 to 102 atoms): 393 to 699 s each on 16 vCPUs (AMD EPYC).", "r²SCAN+rVV10 elastic constants in VASP, 6 runs (100 to 102 atoms): 526 to 967 s each on 16 vCPUs (AMD EPYC).", "HSE06 levels in VASP, 4 runs (100 to 102 atoms): 86 to 131 s each on 16 vCPUs (AMD EPYC).", "r²SCAN optical spectrum in VASP, 4 runs (100 to 102 atoms): 351 to 581 s each on 16 vCPUs (AMD EPYC)."]}